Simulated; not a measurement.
{"formula": "Sc4Rh3Al16", "space_group": "P4/mmm", "property": "optical response and colour of a metal", "method": {"name": "r²SCAN", "program": "dft", "known_error": "In our tests on 21 metals, its reflectance near 633 nm missed the measured one by 4 percentage points in the median, but by 19 to 28 in copper, TiN and AuAl₂, and in an earlier test by 38 in VN."}, "notes": ["The spectrum is that of independent particles, without local fields or spin–orbit coupling. The free electrons' damping isn't calculated, but taken as 0.1 eV. The transitions between bands are smeared by 0.1 eV, and their lifetimes, which would smooth peaks and dips, are left out.", "A reflectance is a flat surface's at normal incidence, and the colour is that of its mirror reflection in daylight. They and ε are means over polarisations. The film is free-standing and has that mean ε, and the sunlight is AM1.5G. The sphere is far smaller than the wavelength, and a value for a range is a mean over photon energy.", "The lowest plasmon is taken as the first energy at which ε₁ rises through zero with an ε₂ under 2, or under 5 if that zero is sharp. The strongest peak of energy loss can lie far higher. Over 8 eV ε₁ often grazes zero, so the plasmon can be many eV wide, and another zero could have counted. Its energy hasn't been tested against measurement."], "structure": {"cell": {"a": 5.984, "c": 10.941}, "sites": [["Sc", "4i", 0, 0.5, 0.1893], ["Rh", "1a", 0, 0, 0], ["Rh", "2e", 0, 0.5, 0.5], ["Al", "2g", 0, 0, 0.2181], ["Al", "2h", 0.5, 0.5, 0.1943], ["Al", "4j", 0.2816, 0.2816, 0], ["Al", "8r", 0.2505, 0.2505, 0.3767]], "relaxed_in": "r²SCAN", "starting_structure": "a calculated one from the Alexandria database"}, "values": {"unscreened_plasma_energy_of_free_electrons_eV": 2.91, "least_unscreened_plasma_energy_over_polarisations_eV": 2.3, "polarisation_of_plasmon_and_onset": "across c", "lowest_plasmon_eV": 16.09, "interband_onset_eV": null, "reflectance_percent": {"450 nm": 53, "550 nm": 56, "633 nm": 55, "650 nm": 56}, "permittivity_at_633_nm": {"ε1": 2.1, "ε2": 24}, "interband_ε2": {"0.5 eV": 42, "0.75 eV": 35, "1 eV": 35, "1.25 eV": 31, "1.5 eV": 30, "2 eV": 24, "3 eV": 15, "5 eV": 9.6}, "colour_CIELAB": {"L*": 79, "a*": -1, "b*": 3, "C*": 3}, "sunlight_absorbed_by_an_opaque_piece_percent": 43, "daylight_through_a_10_nm_film_percent": 20, "width_of_hyperbolic_range_eV": 0.0, "absorption_of_a_small_sphere_in_water_um2_per_um3": {"400 to 700 nm": 14, "700 to 1350 nm": 4.3}, "mean_interband_ε2_from_800_to_2500_nm": 34}, "ground_state": {"method": "r²SCAN", "program": "dft", "energy_above_hull_meV_per_atom": 40, "magnetic_order": "none"}, "notes_on_the_results": {"notes": ["The free electrons' plasma energy is 2.91 eV (3.2 across c and 2.3 along c). The plasmon is given for light polarised across c, where the crystal conducts best. That polarisation's ε₁ first rises through zero at 0.62 eV, but with an ε₂ of 35 that is too damped to count as a plasmon. The lowest zero that is sharp, or has little loss, is the plasmon at 16.09 eV.", "For light polarised across c, the ε₂ of the transitions between bands is already over 1 at 0.3 eV, the lowest energy that is looked at, so no onset is given. A clear window, in which it stays under 1 just above the plasmon, is looked for only where the plasmon lies under 5 eV.", "At 633 nm, depending on the polarisation, it reflects 57% across c and 53% along c, a contrast of 3 points by the unrounded values.", "The absorption of a small sphere of it in water has no strong, clear peak between 0.5 and 5 eV, but rises to 56 μm² per μm³ by 5 eV. The sphere's plasmon needs ε₁ near −3.5 and a small ε₂.", "From 2.51 eV to 2.93 eV, ε₁ is negative for one polarisation and positive for another, and that is the widest of several such stretches. But to count as hyperbolic it has to be larger in size than ε₂ in both, and no such range is 0.05 eV wide. Within that stretch it comes nearest at 2.72 eV, where ε is −2.8 + 16i across c and 1.6 + 18i along c."]}, "run_times": {"this_property": ["r²SCAN single point with independent-particle optics (23 atoms, 150 k-points, 75-point k-mesh for the optics, 225 bands, k·p interpolation between the k-points): 2.9 min on 4 vCPUs (AMD EPYC)."]}}